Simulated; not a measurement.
{"formula": "SnSbSe", "space_group": "R-3m", "property": "orbital make-up of the electronic states", "method": {"name": "r²SCAN+rVV10, with Löwdin's projections of the states", "program": "our DFT code", "known_error": "In our tests on 61 crystals, our DFT code and VASP agreed within 0.05 eV on a centre and 1 point on a share nine times in ten, but another choice of orbitals often changes a share by 10 to 60% of itself, and typically moves a centre by 0.1 eV, or by 0.3 for an early metal's d and 0.7 for a metal's p."}, "notes": ["Our DFT code projects the states on free atoms' orbitals, made orthogonal by Löwdin's method, and our own script averages over energy, so counts and shares are approximate.", "A shell's centre is the mean energy of the middle 80% of its filled states, over all its element's atoms, and its marks are the means around their 10% and 90% points. Its count includes its share of the bonds, so a formally empty shell has one too.", "Energies are from the valence-band top, and states are counted down to −17 eV. A shell may have gaps between its marks, so its centre is a mean and needn't be a level. Weight in a distant band can pull a mark far out, and the centre too.", "The shares of the highest filled and the lowest empty state are means over any states that are degenerate with them. Those within 0.3 eV can differ, since a flatter band nearby can outweigh that state.", "The rest of the states lies in shells that aren't named, such as most elements' outer s, or in no orbital, as between the atoms.", "These states are calculated without spin–orbit coupling, which would split Sb 5p, Se 4p and Sn 5p, and could mix or swap the make-up of the band edges.", "The remaining notes are on the crystal's structure and ground state.", "The ground state's two gaps alone don't show whether spin–orbit coupling has inverted the bands."], "caution": "The crystal's structure or ground state is in some doubt; see the notes after the results.", "structure": {"cell": {"a": 4.16, "c": 35.794}, "sites": [["Sn", "6c", 0, 0, 0.0863], ["Sb", "6c", 0, 0, 0.3555], ["Se", "6c", 0, 0, 0.2092]], "relaxed_in": "r²SCAN+rVV10", "starting_structure": "a calculated one from the Alexandria database"}, "values": {"filled_shells": {"Sn 5s": {"electrons_per_atom": 1.7, "centre_eV": -6.95, "lower_mark_eV": -10.8, "upper_mark_eV": -1.4}, "Sn 5p": {"electrons_per_atom": 2.0, "centre_eV": null, "lower_mark_eV": null, "upper_mark_eV": -2.0}, "Sb 5s": {"electrons_per_atom": 1.7, "centre_eV": -9.94, "lower_mark_eV": -12.6, "upper_mark_eV": -4.7}, "Sb 5p": {"electrons_per_atom": 3.2, "centre_eV": -3.94, "lower_mark_eV": null, "upper_mark_eV": -1.7}, "Se 4p": {"electrons_per_atom": 4.4, "centre_eV": -3.53, "lower_mark_eV": -6.6, "upper_mark_eV": -1.6}}, "shares_within_0.3_eV_of_the_valence_band_top_percent": {"Se 4p": 43, "Sb 5p": 21, "Sn 5s": 21, "Sn 5p": 7, "Sb 5s": 4, "the rest": 4}, "shares_within_0.3_eV_of_the_conduction_band_bottom_percent": {"Sb 5p": 28, "Sn 5p": 25, "Se 4p": 18, "Sn 5s": 10, "Sb 5s": 9, "the rest": 9}, "shares_of_the_highest_filled_state_percent": {"Se 4p": 46, "Sn 5s": 25, "Sn 5p": 11, "Sb 5p": 10, "the rest": 7}, "shares_of_the_lowest_empty_state_percent": {"Sb 5p": 25, "Sn 5p": 24, "Se 4p": 19, "Sn 5s": 13, "Sb 5s": 9, "the rest": 10}}, "ground_state": {"method": "r²SCAN+rVV10", "program": "our DFT code", "energy_above_hull_meV_per_atom": 57, "magnetic_order": "none"}, "notes_on_the_results": {"notes": ["Part of Sn 5p lies far down, among the s bands, which pull its lower mark down to −12.7 eV, and can pull its centre too, which comes out at −4.77 eV, so neither is given as a value.", "Part of Sb 5p lies far down, among the s bands, which pull its lower mark down to −8.8 eV, so that isn't given as a value.", "The remaining notes are on the crystal's structure and ground state.", "In r²SCAN+rVV10, a gap as narrow as this crystal's is often half the real one, or less."]}, "run_times": {"this_property": ["Our DFT code, r²SCAN+rVV10 single point with density of states (6 atoms, 8×8×8 k-mesh, 16×16×16 k-mesh for the density of states): 24 s on 16 vCPUs (AMD EPYC)."]}}